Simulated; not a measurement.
{"formula": "CsAc2F7", "space_group": "Cmmm", "property": "relaxed structure and formation energy", "method": {"name": "r²SCAN", "program": "dft", "known_error": "On oxides and halides in our tests, it missed measured formation enthalpies by 0.07 eV per atom and volumes by 1% on average."}, "notes": ["A learned potential took the relaxation's first steps, and DFT finished it. No distortion of lower symmetry was looked for, except any that an order of spins or orbitals brings, so the crystal may be unstable against one.", "The values with spin–orbit coupling rest on a further run, with no atom moved. All the others leave it out.", "The hull is built from a list of measured and predicted phases of these elements, in the same method. Most of those were relaxed by a learned potential and then loosely by DFT, which in a few left the potential's cell as it was.", "A label such as F1 counts that element's sites, in the structure's order.", "The formation energy is relative to bcc Cs, fcc Ac and F₂ molecules.", "Our list of phases has no other structure of this formula, so none was compared.", "Actinium has no stable isotope, so this crystal is radioactive.", "The gap of a halide in r²SCAN is typically 25 to 35% too narrow, by our tests.", "With spin–orbit coupling a gap in r²SCAN is usually too narrow, so it needn't be nearer the real one than the gap without."], "structure": {"cell": {"a": 7.813, "b": 12.426, "c": 4.799}, "sites": [["Cs", "2a", 0, 0, 0], ["Ac", "4j", 0, 0.3051, 0.5], ["F", "2c", 0.5, 0, 0.5], ["F", "4i", 0, 0.2751, 0], ["F", "8q", 0.1908, 0.1446, 0.5]], "relaxed_in": "r²SCAN", "before_relaxation": {"source": "a calculated one, made by putting other elements into a structure from the Materials Project or the Crystallography Open Database and relaxing it with the learned potential PET-OMat", "space_group": "Cmmm", "cell": {"a": 7.852, "b": 12.558, "c": 4.843}, "sites": [["Cs", "2a", 0, 0, 0], ["Ac", "4j", 0, 0.3064, 0.5], ["F", "2c", 0.5, 0, 0.5], ["F", "4i", 0, 0.2859, 0], ["F", "8q", 0.1897, 0.1463, 0.5]]}}, "values": {"formation_energy_eV_per_atom": -4.135, "energy_above_hull_meV_per_atom": 110, "cohesive_energy_eV_per_atom": 5.52, "band_gap_eV": 6.44, "gap_is_direct": true, "least_direct_gap_eV": 6.44, "density_g_per_cm3": 5.13, "volume_Å3_per_atom": 23.3, "magnetic_order": "none", "formation_energy_with_spin_orbit_eV_per_atom": -4.132, "band_gap_with_spin_orbit_eV": 6.25, "least_direct_gap_with_spin_orbit_eV": 6.25, "dimensions_of_bonding": 3, "is_polar": false, "nearest_neighbours_Å": {"Ac–F": 2.42, "Cs–F": 3.35}, "neighbours": {"Cs": "10 F (8 at 3.35 and 2 at 3.42 Å)", "Ac": "7 F at 2.42 to 2.50 Å [AcF₇ pentagonal bipyramid]", "F1": "2 Ac at 2.42 Å (180° apart)", "F2": "2 Ac at 2.43 Å (162° apart) and 1 Cs at 3.42 Å", "F3": "2 Ac at 2.49 and 2.50 Å (112° apart) and 2 Cs at 3.35 Å"}, "lowest_mixture_of_other_formulas": [{"formula": "CsAcF4", "space_group": "Pnma", "share_of_atoms": 0.6, "formation_energy_eV_per_atom": -4.025, "structure_is_by_analogy": true}, {"formula": "AcF3", "space_group": "P6_3cm", "share_of_atoms": 0.4, "formation_energy_eV_per_atom": -4.577, "structure_is_by_analogy": true}], "energy_above_that_mixture_meV_per_atom": 110}, "notes_on_the_results": {"notes": ["Through its 7 F, Ac shares edges with 2 Ac, and corners with 3 Ac. That count leaves out Cs.", "No moments survive from a start with parallel spins.", "The band gap is direct, at Γ."]}, "run_times": {"relaxation_and_ground_state": ["The learned potential PET-MAD, first guess at the structure, which DFT may not use (10 atoms): 10 s on 4 vCPUs (AMD EPYC).", "r²SCAN single point, 3 runs (10 atoms): from 4 s (24 k-points) to 21 s (54 k-points, spin-polarised) on 4 vCPUs, summing to 45 s.", "r²SCAN relaxation (10 atoms, 54 k-points, 6 steps): 29 s on 4 vCPUs (AMD EPYC).", "r²SCAN single point with band energies, 2 runs (10 atoms, 45 k-points): 6 s (bands at 4 k-points) and 18 s (bands at 68 k-points) on 4 vCPUs.", "r²SCAN+SOC single point with band energies (10 atoms, 24 k-points, bands at 10 k-points): 33 s on 4 vCPUs (AMD EPYC).", "r²SCAN+SOC single point with band energies (10 atoms, 24 k-points, with a search for the band edges over many further k-points): 47 s on 16 vCPUs (AMD EPYC).", "Together these used 22 vCPU-minutes."]}}